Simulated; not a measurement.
{"formula": "NaLiSn2S4", "space_group": "Fmm2", "property": "optical response and colour of a metal", "method": {"name": "r²SCAN", "program": "dft", "known_error": "In our tests on 21 metals, its reflectance near 633 nm missed the measured one by 4 percentage points in the median, but by 19 to 28 in copper, TiN and AuAl₂, and in an earlier test by 38 in VN."}, "notes": ["The spectrum is that of independent particles, without local fields or spin–orbit coupling. The free electrons' damping isn't calculated, but taken as 0.1 eV. The transitions between bands are smeared by 0.1 eV, and their lifetimes, which would smooth peaks and dips, are left out.", "The lowest plasmon is taken as the first energy at which ε₁ rises through zero with an ε₂ under 2, or under 5 if that zero is sharp. The strongest peak of energy loss can lie far higher."], "structure": {"cell": {"a": 7.88, "b": 10.04, "c": 9.023}, "sites": [["Na", "4a", 0, 0, 0], ["Li", "4a", 0, 0, 0.454], ["Sn", "8b", 0.25, 0.25, 0.2149], ["S", "8c", 0, 0.2334, 0.5361], ["S", "8d", 0.2401, 0, 0.2841]], "relaxed_in": "r²SCAN", "starting_structure": "a calculated one from the Alexandria database"}, "values": {"unscreened_plasma_energy_of_free_electrons_eV": 3.5, "least_unscreened_plasma_energy_over_polarisations_eV": 1.59, "polarisation_of_plasmon_and_onset": "along b", "lowest_plasmon_eV": 2.57, "interband_onset_eV": null, "width_of_clear_window_above_plasmon_eV": 0.0, "reflectance_percent": {"450 nm": 21, "550 nm": 28, "633 nm": 33, "650 nm": 34}, "permittivity_at_633_nm": {"ε1": 2.9, "ε2": 1.7}, "dip_in_reflectance": {"wavelength_nm": 460, "reflectance_percent": 20}, "interband_ε2": {"0.5 eV": 11, "0.75 eV": 2.1, "1 eV": 0.8, "1.25 eV": 0.48, "1.5 eV": 1.0, "2 eV": 1.6, "3 eV": 3.1, "5 eV": 5.9}, "colour_CIELAB": {"L*": 60, "a*": 2, "b*": 11, "C*": 12}, "sunlight_absorbed_by_an_opaque_piece_percent": 65, "daylight_through_a_10_nm_film_percent": 71, "width_of_hyperbolic_range_eV": 1.36, "absorption_of_a_small_sphere_in_water_um2_per_um3": {"400 to 700 nm": 17, "700 to 1350 nm": 3.1}, "mean_interband_ε2_from_800_to_2500_nm": 1.9}, "ground_state": {"method": "r²SCAN", "program": "dft", "energy_above_hull_meV_per_atom": 91, "magnetic_order": "none"}, "notes_on_the_results": {"notes": ["A reflectance is a flat surface's at normal incidence, and the colour is that of its mirror reflection in daylight. They and ε are means over polarisations. The film is free-standing, and the sunlight is AM1.5G. The sphere is far smaller than the wavelength, and a value for a range is a mean over photon energy. The dip is the lowest clear local minimum from 390 to 750 nm, and its place is only rough.", "The crystal is so anisotropic that the film is calculated from the whole tensor of ε, and not from its mean. The film's value is the daylight that passes through flat grains which are much wider than the wavelength, averaged over all their orientations, for unpolarised light that falls face on. A single crystal 10 nm thick would pass 62 to 82%, depending on its orientation. A film whose grains are far smaller than its thickness would pass 70%, by Bruggeman's effective medium. We haven't tested either model of the grains against a measured film, and grains of a size between them can give a value outside both.", "The free electrons' plasma energy is 3.50 eV (1.6 along a, 5.5 along b and 1.8 along c). The plasmon is given for light polarised along b, where the crystal conducts best. With the transitions between bands, the lowest plasmon lies at 2.57 eV, where that polarisation's ε₁ rises through zero and ε₂, with the free electrons' part, is 2.3. With such a loss a zero counts only if its width is under a fifth of its energy, and this one's width is 0.46 eV. By axis, the lowest plasmons are: 0.62 eV along a, 2.57 eV along b and 0.74 eV along c.", "Up to 8 eV, the mean ε₂ of the transitions between bands has a local peak of 7.5 at 6.0 eV. For light polarised along b, the ε₂ of the transitions between bands is already over 1 at 0.3 eV, the lowest energy that is looked at, so no onset is given. It is over 1 at the plasmon, so no clear window, in which it would stay under 1, opens there.", "At 633 nm, by axis, ε is 6.7 + 0.81i along a, −4.0 + 3.3i along b and 6.0 + 1.1i along c. Depending on the polarisation, it reflects 20% along a, 60% along b and 18% along c, a contrast of 42 points.", "Between 0.5 and 5 eV, a small sphere of it in water absorbs with its most prominent peak at 0.59 eV, where its cross-section for each volume is 14 μm² per μm³ and ε is −3.4 + 2.0i for the polarisation that absorbs most. By 5 eV that cross-section has risen further, to 37. The sphere's plasmon needs ε₁ near −3.5 and a small ε₂.", "From 0.69 eV to 2.05 eV the crystal is hyperbolic: ε₁ is negative for one polarisation and positive for another, and in both larger in size than ε₂. The loss matters least at 1.20 eV, where ε is 5.5 + 0.35i along a, −23 + 2.9i along b and 4.2 + 0.37i along c. Its lower end is set by the positive ε₁, and just beyond it ε is 1.1 + 1.1i along a. Its upper end is set by the negative ε₁, and just beyond it ε is −3.3 + 3.3i along b."]}, "run_times": {"this_property": ["r²SCAN single point with independent-particle optics (8 atoms, 384 k-points, 192-point k-mesh for the optics, 84 bands, k·p interpolation between the k-points): 2.0 min on 4 vCPUs (Intel Xeon)."]}}